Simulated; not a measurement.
{"series": "Crystals in P4/mmm with 1 P, 1+4 Pd and 1 X in the primitive cell (further candidates)", "what_changes": "the element X, and at times its site or the structure's type", "about": "These values are gathered from the members' own records, and the series may have further members that aren't given here. A pair of members is compared in the methods that have both. The methods disagree on it if two put it in opposite orders, each by more than any stated margin, and it's otherwise too close to tell if one is within that margin. Signs are counted likewise. A percentage is null where the mean size is within the margin. Agreement between methods doesn't show that they're right.", "quantities": [{"quantity": "the mean ρλ at 295 K, in 1e-16 Ω m²", "methods_and_checks": ["Plane-wave PAW DFT, on perfect crystals, each at its functional's own 0 K lattice."], "members": [{"member": "MgPd5P (space group P4/mmm)", "r²SCAN": 18.3, "PBEsol": 18.0, "RPBE": 18.8, "r²SCAN with spin–orbit coupling": 18.5, "LAK": 18.0, "TASK": 18.1, "HSE06": 18.9}, {"member": "Pd5ZnP (space group P4/mmm)", "r²SCAN": 15.2, "PBEsol": 14.4, "RPBE": 15.8, "r²SCAN with spin–orbit coupling": 15.3, "LAK": 15.3, "TASK": 15.4, "HSE06": 15.9}, {"member": "Pd5AgP (space group P4/mmm)", "note": "In HSE06 the program warned of a possible lower state, with a gap or unpaired spins, though true metals can get that warning too. A search of the primitive cell found none.", "r²SCAN": 13.0, "PBEsol": 12.0, "RPBE": 13.4, "r²SCAN with spin–orbit coupling": 13.2, "LAK": 13.6, "TASK": 13.3, "HSE06": 13.5}], "agreement": {"margin": 0.05, "all methods": {"on_each_member's_sign": {"agree": 3, "disagree": 0}, "on_each_pair's_order": {"agree": 3, "disagree": 0}}, "PBEsol against r²SCAN": {"on_each_member's_sign": {"agree": 3, "disagree": 0}, "on_each_pair's_order": {"agree": 3, "disagree": 0}, "mean_difference": -0.7, "mean_absolute_difference_as_percent_of_the_mean_size": 4.5, "mean_absolute_difference_in_changes_between_members_as_percent_of_their_mean_size": 13.2}, "RPBE against r²SCAN": {"on_each_member's_sign": {"agree": 3, "disagree": 0}, "on_each_pair's_order": {"agree": 3, "disagree": 0}, "mean_difference": 0.5, "mean_absolute_difference_as_percent_of_the_mean_size": 3.2, "mean_absolute_difference_in_changes_between_members_as_percent_of_their_mean_size": 3.8}, "r²SCAN with spin–orbit coupling against r²SCAN": {"on_each_member's_sign": {"agree": 3, "disagree": 0}, "on_each_pair's_order": {"agree": 3, "disagree": 0}, "mean_difference": 0.167, "mean_absolute_difference_as_percent_of_the_mean_size": 1.1, "mean_absolute_difference_in_changes_between_members_as_percent_of_their_mean_size": 1.9}, "LAK against r²SCAN": {"on_each_member's_sign": {"agree": 3, "disagree": 0}, "on_each_pair's_order": {"agree": 3, "disagree": 0}, "mean_difference": 0.133, "mean_absolute_difference_as_percent_of_the_mean_size": 2.2, "mean_absolute_difference_in_changes_between_members_as_percent_of_their_mean_size": 17.0}, "TASK against r²SCAN": {"on_each_member's_sign": {"agree": 3, "disagree": 0}, "on_each_pair's_order": {"agree": 3, "disagree": 0}, "mean_difference": 0.1, "mean_absolute_difference_as_percent_of_the_mean_size": 1.5, "mean_absolute_difference_in_changes_between_members_as_percent_of_their_mean_size": 9.4}, "HSE06 against r²SCAN": {"on_each_member's_sign": {"agree": 3, "disagree": 0}, "on_each_pair's_order": {"agree": 3, "disagree": 0}, "mean_difference": 0.6, "mean_absolute_difference_as_percent_of_the_mean_size": 3.9, "mean_absolute_difference_in_changes_between_members_as_percent_of_their_mean_size": 3.8}}}, {"quantity": "the bulk's mean phonon-limited resistivity at 295 K, in µΩ cm", "methods_and_checks": ["Plane-wave PAW DFT, on perfect crystals, each at its functional's own 0 K lattice. The linearised Boltzmann equation was solved with harmonic phonons and their couplings from density-functional perturbation theory. It leaves out thermal expansion, anharmonicity, defects, and scattering by other electrons or by spins. A mean resistivity is that of the mean conductivity. A mean free path is the Fermi surface's ρλ over the resistivity, unless it's weighted by the current. This method missed its lab check. At room temperature the main method differed from the measured phonon-limited resistivities of 10 compounds by a factor of 1.6 on average (7 too low). Studies of one compound can differ by 70%. It differed from 16 less certain values, most of which include defects' resistance, by a factor of 1.9 on average (15 too low)."], "members": [{"member": "MgPd5P (space group P4/mmm)", "r²SCAN": 10.9, "PBEsol": 11.7, "RPBE": 12.3, "r²SCAN with spin–orbit coupling": 11.2}, {"member": "Pd5ZnP (space group P4/mmm)", "r²SCAN": 12.0, "PBEsol": 13.6, "RPBE": 13.9, "r²SCAN with spin–orbit coupling": 12.4}, {"member": "Pd5AgP (space group P4/mmm)", "r²SCAN": 9.39, "PBEsol": 9.16, "RPBE": 11.1, "r²SCAN with spin–orbit coupling": 9.89}], "agreement": {"margin": 0.05, "all methods": {"on_each_member's_sign": {"agree": 3, "disagree": 0}, "on_each_pair's_order": {"agree": 3, "disagree": 0}}, "PBEsol against r²SCAN": {"on_each_member's_sign": {"agree": 3, "disagree": 0}, "on_each_pair's_order": {"agree": 3, "disagree": 0}, "mean_difference": 0.723, "mean_absolute_difference_as_percent_of_the_mean_size": 8.1, "mean_absolute_difference_in_changes_between_members_as_percent_of_their_mean_size": 70.1}, "RPBE against r²SCAN": {"on_each_member's_sign": {"agree": 3, "disagree": 0}, "on_each_pair's_order": {"agree": 3, "disagree": 0}, "mean_difference": 1.67, "mean_absolute_difference_as_percent_of_the_mean_size": 15.5, "mean_absolute_difference_in_changes_between_members_as_percent_of_their_mean_size": 19.2}, "r²SCAN with spin–orbit coupling against r²SCAN": {"on_each_member's_sign": {"agree": 3, "disagree": 0}, "on_each_pair's_order": {"agree": 3, "disagree": 0}, "mean_difference": 0.4, "mean_absolute_difference_as_percent_of_the_mean_size": 3.7, "mean_absolute_difference_in_changes_between_members_as_percent_of_their_mean_size": 7.7}}}, {"quantity": "the mean resistivity of a 10 nm square line with diffuse walls at 295 K, in µΩ cm", "methods_and_checks": ["Plane-wave PAW DFT, on perfect crystals, each at its functional's own 0 K lattice. Each film or square line is a flawless single crystal at 295 K, with the bulk's bands, and with walls that are assumed to scatter every electron diffusely. Grain boundaries, liners, surface states and confinement are left out, so the narrowest widths only show that model's limit. It's solved in the relaxation-time approximation, in which each state takes the transport time of the nearest patch of the Fermi surface in the bulk's full Boltzmann solution for scattering by phonons. A mean is over 192 evenly spread orientations, as for long grains in series. This model passed its lab check on elemental metals' films. With diffuse faces the main method differed from 16 measured rises in resistivity of thin single-crystal films, of 6 elemental metals and nearly all from one laboratory, by 39% on average (12 too low), where our limit for passing is 50%, and gave about half of the one magnet's. It differed from 12 less certain values by a factor of 1.5 on average. An earlier study of this model missed a stricter limit on more films. Lines are unchecked. No compound has a firm check."], "members": [{"member": "MgPd5P (space group P4/mmm)", "r²SCAN": 31.2, "PBEsol": 32.2, "RPBE": 33.1, "r²SCAN with spin–orbit coupling": 31.7}, {"member": "Pd5ZnP (space group P4/mmm)", "r²SCAN": 28.1, "PBEsol": 29.1, "RPBE": 30.4, "r²SCAN with spin–orbit coupling": 28.6}, {"member": "Pd5AgP (space group P4/mmm)", "r²SCAN": 22.5, "PBEsol": 21.4, "RPBE": 24.7, "r²SCAN with spin–orbit coupling": 23.2}], "agreement": {"margin": 0.2, "all methods": {"on_each_member's_sign": {"agree": 3, "disagree": 0}, "on_each_pair's_order": {"agree": 3, "disagree": 0}}, "PBEsol against r²SCAN": {"on_each_member's_sign": {"agree": 3, "disagree": 0}, "on_each_pair's_order": {"agree": 3, "disagree": 0}, "mean_difference": 0.3, "mean_absolute_difference_as_percent_of_the_mean_size": 3.8, "mean_absolute_difference_in_changes_between_members_as_percent_of_their_mean_size": 24.1}, "RPBE against r²SCAN": {"on_each_member's_sign": {"agree": 3, "disagree": 0}, "on_each_pair's_order": {"agree": 3, "disagree": 0}, "mean_difference": 2.13, "mean_absolute_difference_as_percent_of_the_mean_size": 7.8, "mean_absolute_difference_in_changes_between_members_as_percent_of_their_mean_size": 4.6}, "r²SCAN with spin–orbit coupling against r²SCAN": {"on_each_member's_sign": {"agree": 3, "disagree": 0}, "on_each_pair's_order": {"agree": 3, "disagree": 0}, "mean_difference": 0.567, "mean_absolute_difference_as_percent_of_the_mean_size": 2.1, "mean_absolute_difference_in_changes_between_members_as_percent_of_their_mean_size": 2.3}}}]}